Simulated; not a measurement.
{"formula": "MgPtF6", "space_group": "R-3", "property": "lattice thermal conductivity", "of": {"temperature_K": 300}, "method": {"name": "the phonons' Boltzmann equation with three-phonon, four-phonon and isotope scattering, and wave-like tunnelling between branches, on forces from r²SCAN", "program": "The DFT code, phono3py 4.13 and FourPhonon 1.3, with our own scripts for the force constants", "known_error": "In our test of r²SCAN near 300 K on 44 crystals that are bonded in three dimensions, it lay typically 13% above single crystals' measured values and 50% above polycrystals', and one in ten was off by a factor of 2."}, "notes": ["The conductivity is a mean over directions, for the perfect lattice as it is at 0 K, whether or not that survives to this temperature.", "The force constants were fitted to the forces in 170 randomly displaced supercells, with Born charges found by perturbation theory with r²SCAN.", "The strongest bonds set the cubic forces' share, which says little of a loosely held atom.", "The carriers' medians are weighted by the heat that each mode carries, and that of the free path needn't be the product of the other two. These medians follow whichever modes still carry the heat, so more scattering can raise them.", "Branches are counted from the lowest at each wavevector.", "The phonons' mesh has 1,089 wavevectors, and a listed mode's share of the heat is that of all its equivalent wavevectors together. The modes nearest Γ also stand for the longer waves that the mesh misses, so their shares, and those of the lowest frequencies, depend on the mesh.", "Tunnelling between branches is in the conductivity, and is left out of the shares of the heat and of the medians.", "The crystal is taken as perfectly ordered, and any mixing of its elements on one kind of site, as in a solid solution, would usually lower the conductivity, and greatly if their masses differ widely.", "Wavevectors q are in the reciprocal axes of the conventional cell.", "The values leave out spin–orbit coupling.", "The remaining notes are on the crystal's structure and ground state.", "In our tests on compounds of Rh, Ir, Pd, Pt or Au with oxygen or a halogen, the gap in r²SCAN was typically 30 to 50% narrower than HSE06's, which may itself be too wide.", "With spin–orbit coupling a gap in r²SCAN is usually too narrow, so it needn't be nearer the real one than the gap without."], "values": {"conductivity_W_per_m_K": 10, "conductivity_by_axis_W_per_m_K": {"a": 9.1, "b": 9.1, "c": 13}, "isotopically_pure_conductivity_W_per_m_K": 10, "conductivity_in_100_nm_grains_W_per_m_K": 7.1, "conductivity_by_axis_within_one_100_nm_grain_W_per_m_K": {"a": 6.4, "b": 6.4, "c": 8.6}, "frequency_below_which_heat_is_carried_in_100_nm_grains_cm-1": {"50%": 70, "90%": 224}, "percent_of_heat_by_the_lowest_three_branches_in_100_nm_grains": 81, "lattice_thermal_diffusivity_mm2_per_s": 3.8, "isochoric_heat_capacity_MJ_per_m3_K": 2.71, "heat_carriers": {"median_free_path_nm": 36, "median_speed_km_per_s": 2.8, "median_lifetime_ps": 13, "percent_of_heat_capacity_that_carries_half_the_heat": 2.2}, "frequency_below_which_heat_is_carried_cm-1": {"50%": 59, "90%": 195}, "percent_of_heat_by_frequency_cm-1": {"0 to 50": 38, "50 to 100": 46, "100 to 150": 4, "150 to 200": 3, "200 to 250": 4, "250 to 300": 3, "over 300": 2}, "percent_of_heat_by_branch": {"1": 36, "2": 32, "3": 19, "4": 0, "5": 0, "6": 2, "7 to 24": 10}, "modes_that_carry_the_most_heat": [{"branch": 2, "at": "q = (1/11, 0, 0)", "equivalent_wavevectors": 6, "frequency_cm-1": 18, "speed_km_per_s": 3.8, "lifetime_ps": 88, "percent_of_heat": 4.9}, {"branch": 1, "at": "q = (1/11, 0, 0)", "equivalent_wavevectors": 6, "frequency_cm-1": 17, "speed_km_per_s": 3.5, "lifetime_ps": 62, "percent_of_heat": 2.8}, {"branch": 2, "at": "q = (0, 1/11, 1/3)", "equivalent_wavevectors": 6, "frequency_cm-1": 23, "speed_km_per_s": 3.0, "lifetime_ps": 65, "percent_of_heat": 2.1}, {"branch": 3, "at": "q = (1/11, 0, 0)", "equivalent_wavevectors": 6, "frequency_cm-1": 27, "speed_km_per_s": 4.5, "lifetime_ps": 23, "percent_of_heat": 1.8}, {"branch": 1, "at": "q = (0, 1/11, 1/3)", "equivalent_wavevectors": 6, "frequency_cm-1": 21, "speed_km_per_s": 2.5, "lifetime_ps": 56, "percent_of_heat": 1.3}, {"branch": 1, "at": "q = (1/11, 0, 1/3)", "equivalent_wavevectors": 6, "frequency_cm-1": 19, "speed_km_per_s": 1.8, "lifetime_ps": 100, "percent_of_heat": 1.3}, {"branch": 3, "at": "q = (1/11, 0, 1/3)", "equivalent_wavevectors": 6, "frequency_cm-1": 43, "speed_km_per_s": 4.0, "lifetime_ps": 21, "percent_of_heat": 1.3}, {"branch": 3, "at": "q = (0, 0, 1/3)", "equivalent_wavevectors": 2, "frequency_cm-1": 32, "speed_km_per_s": 4.0, "lifetime_ps": 45, "percent_of_heat": 1.2}], "heat_capacity_weighted_anharmonic_linewidth_percent_of_frequency": 2.0, "cubic_forces_at_classical_thermal_displacements_percent_of_harmonic": 16, "four_phonon_percent_of_heat_carrying_phonons_scattering": 8, "tunnelling_percent_of_conductivity": 3}, "structure": {"cell": {"a": 4.985, "c": 13.666}, "sites": [["Mg", "3a", 0, 0, 0], ["Pt", "3b", 0, 0, 0.5], ["F", "18f", 0.0056, 0.3627, 0.2494]], "relaxed_in": "r²SCAN", "starting_structure": "a calculated one, made by putting other elements into a structure from the Materials Project or the Crystallography Open Database and relaxing it with the learned potential PET-OMat"}, "ground_state": {"method": "r²SCAN", "program": "dft", "energy_above_hull_meV_per_atom": 0, "magnetic_order": "none"}, "notes_on_the_results": {"notes": ["The conductivity would be 9% higher without four-phonon scattering, and 1% lower in the relaxation-time approximation.", "Our own correction for the longest sound waves, which phono3py's mesh samples poorly, gives 8% of the conductivity.", "The grains' walls are taken to scatter every phonon. The conductivity in grains includes 0.30 W/(m K) of tunnelling, which was calculated again with the walls' scattering added to the modes' widths. The values by axis within one grain include tunnelling.", "By the fitted force constants, the lowest optical mode at Γ is 142 cm⁻¹, with 100% of its kinetic energy on F; and the lowest mode of the waves that double the cell, at q = (0, 1/2, 1), is 68 cm⁻¹, with 66% of its kinetic energy on Pt and 28% on F. A mode can be low because its atoms are heavy, so these shares needn't show which atom is held most loosely.", "A separate calculation of its harmonic spectrum, by frozen waves, found no imaginary mode at its own wavevectors."]}, "run_times": {"this_property": ["Drawing of randomly displaced supercells: 2 s on 4 vCPUs (Intel Xeon).", "r²SCAN single point, 174 runs: from 6 s (24 atoms, 9 k-points) to 21 s (40 atoms, 12 k-points) on 4 vCPUs (AMD EPYC), summing to 38 min.", "r²SCAN DFPT permittivity and Born charges with their ground state (8 atoms, 98 k-points, further k-points of its own for the field's response): 12 s on 16 vCPUs (AMD EPYC).", "phono3py and FourPhonon, phonon Boltzmann transport with three-phonon scattering and randomly sampled four-phonon processes, after a fit of force constants to given forces (8 atoms, 1,089 three-phonon q-points): 3.1 min on 16 vCPUs (Intel Xeon).", "Together these used 3.4 vCPU-hours."]}}